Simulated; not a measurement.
{"formula": "Ti2V2Mo", "space_group": "C2/m", "property": "electric field gradients and quadrupole couplings", "method": {"name": "r²SCAN", "program": "dft", "known_error": "In our tests on 74 crystals, none a known magnet or with a U, 83 quadrupole couplings lay typically 10% from the measured ones, but small ones can be far off, and in four salts with nearly degenerate d orbitals Fe's Mössbauer splittings were mostly 1.6 to 3 times too large."}, "notes": ["The gradients are for atoms at rest. Vzz is the tensor's principal value of largest size. A coupling is the size of eQVzz/h, for the isotope's tabulated quadrupole moment Q (Stone, IAEA, INDC(NDS)-0833, 2021).", "The gradients are those of the magnetic state, whose order, uneven filling of the orbitals or slight distortion can give a site a gradient or an asymmetry that the structure's symmetry forbids. Where it makes a site's atoms differ, the largest is given. An NQR line leaves out the hyperfine field of that order, which would split it."], "caution": "Some of these results are doubtful; see the notes after them.", "structure": {"cell": {"a": 9.842, "b": 3.11, "c": 6.919, "beta": 133.86}, "sites": [["Ti", "4i", 0.4115, 0, 0.6055], ["V", "4i", 0.2275, 0, 0.83], ["Mo", "2a", 0, 0, 0]], "relaxed_in": "r²SCAN", "starting_structure": "a calculated one from the Alexandria database"}, "values": {"sites": {"Ti": {"Vzz_1e21_V_per_m2": -1.35, "asymmetry": 0.48, "isotope": "49Ti", "quadrupole_coupling_size_MHz": 8.06, "highest_NQR_line_MHz": 1.69}, "V": {"Vzz_1e21_V_per_m2": 1.56, "asymmetry": 0.01, "Vzz_axis": "at 65° to its shortest bond (to Mo)", "isotope": "51V", "quadrupole_coupling_size_MHz": 1.96, "highest_NQR_line_MHz": 0.421}, "Mo": {"Vzz_1e21_V_per_m2": 3.48, "asymmetry": 0.59, "isotope": "95Mo", "quadrupole_coupling_size_MHz": 1.85, "highest_NQR_line_MHz": 0.524}}}, "ground_state": {"method": "r²SCAN", "program": "dft", "energy_above_hull_meV_per_atom": 42, "magnetic_order": "antiferromagnetic", "kind_of_order_is_decided_in_this_method": false}, "notes_on_the_results": {"notes": ["By Löwdin's projections, V's d orbitals hold 3.98 electrons, and dxy + dx²−y² − (dxz + dyz)/2 − dz² is +0.02, with z along the axis of Vzz. These counts move charge from anions to cations, so they compare only between sites with like neighbours, and to about 0.03 electron. A positive imbalance makes Vzz more positive, but uneven p orbitals, which aren't counted, often outweigh it.", "At Ti and Mo, a coarser mesh of k-points may change the gradient by up to a quarter, or by 0.04 × 10²¹ V/m² where it is small.", "The remaining notes are on the crystal's structure and ground state.", "The magnetic order is undecided, since the lowest states are too close to rank with confidence. DFT often gives a metal weak moments that the real one lacks, so this one's may not be real."]}, "run_times": {"this_property": ["r²SCAN single point with electric field gradients, 2 runs (10 atoms, spin-polarised): 79 s (1,200 k-points) and 2.0 min (2,496 k-points) on 16 vCPUs (AMD EPYC).", "r²SCAN single point (10 atoms, 648 k-points, spin-polarised): 50 s on 16 vCPUs (AMD EPYC).", "Together these used 67 vCPU-minutes."]}}